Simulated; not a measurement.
{"formula": "Ca3Ce2PaP6", "space_group": "C2/m", "property": "relaxed structure and formation energy", "method": {"name": "r²SCAN", "program": "dft", "known_error": "On compounds of Pa to Cm in our tests, with or without rVV10, it missed over 50 measured formation enthalpies by 0.07 to 0.08 eV per atom and 147 volumes by 2.2% on average. Its competing phases and elements may have used any of our builds. Put on one zero, their energies agreed within 0.13 meV per atom in nine of ten, but about one magnetic run in fifty ended in another state."}, "notes": ["A learned potential took the relaxation's first steps, and DFT finished it. No distortion of lower symmetry was looked for, except any that an order of spins or orbitals brings, so the crystal may be unstable against one.", "The values with spin–orbit coupling rest on a further run, with no atom moved and the spins started along c. All the others leave it out. With Pa to Cm we haven't tested the coupling's effect on the formation energy against measurement, and it can differ much between functionals and between programs.", "The hull is built from a list of measured and predicted phases of these elements, in the same method. Most of those were relaxed by a learned potential and then loosely by DFT, which in a few left the potential's cell as it was.", "In our tests the cohesive energies of Th to Cm missed by up to 1 eV per atom.", "The states at the Fermi level are averaged over about 0.1 eV.", "A label such as Ca1 counts that element's sites, in the structure's order.", "Our list of phases has no other structure of this formula, so none was compared.", "Few compounds of Pa have been made, so a missing competing phase is likelier than usual.", "r²SCAN leaves the 4f electron of trivalent Ce at the Fermi level, which can make an insulator a metal. A partly filled 4f shell has several states in r²SCAN, and a calculation can end in one that is up to 0.1 eV per atom above the lowest.", "Protactinium has no stable isotope, so this crystal is radioactive.", "r²SCAN can give a metal moments that are too large, or that the real one lacks, and can choose the wrong order.", "The moment on Ce is the spin alone, without the orbital moment, which opposes the spin and is usually larger."], "caution": "Some of these results are doubtful; see the notes after them.", "structure": {"cell": {"a": 7.178, "b": 12.429, "c": 7.082, "beta": 109.78}, "sites": [["Ca", "2a", 0, 0, 0], ["Ca", "4g", 0, 0.3316, 0], ["Ce", "4h", 0, 0.1664, 0.5], ["Pa", "2d", 0, 0.5, 0.5], ["P", "4i", 0.2558, 0, 0.7314], ["P", "8j", 0.2386, 0.339, 0.7332]], "relaxed_in": "r²SCAN", "before_relaxation": {"source": "a calculated one from the Alexandria database", "space_group": "C2/m", "cell": {"a": 7.16, "b": 12.4, "c": 7.055, "beta": 109.79}, "sites": [["Ca", "2a", 0, 0, 0], ["Ca", "4g", 0, 0.3316, 0], ["Ce", "4h", 0, 0.1664, 0.5], ["Pa", "2d", 0, 0.5, 0.5], ["P", "4i", 0.2541, 0, 0.7309], ["P", "8j", 0.2389, 0.3383, 0.732]]}}, "values": {"formation_energy_eV_per_atom": -1.545, "energy_above_hull_meV_per_atom": 2, "cohesive_energy_eV_per_atom": 4.95, "band_gap_eV": 0.0, "states_at_fermi_level_per_eV_per_atom": 0.87, "unenhanced_sommerfeld_coefficient_mJ_per_K2_per_mol_of_atoms": 2.04, "density_g_per_cm3": 4.57, "volume_Å3_per_atom": 24.77, "magnetic_order": "ferromagnetic", "kind_of_order_is_decided_in_this_method": false, "net_moment_μB_per_formula_unit": 1.0, "formation_energy_with_spin_orbit_eV_per_atom": -1.553, "band_gap_with_spin_orbit_eV": 0.0, "states_at_fermi_level_with_spin_orbit_per_eV_per_atom": 0.87, "dimensions_of_bonding": 3, "is_polar": false, "nearest_neighbours_Å": {"Pa–P": 2.77, "Ce–P": 2.88, "Ca–P": 2.95}, "neighbours": {"Ca1": "6 P (4 at 2.95 and 2 at 3.06 Å) [CaP₆ octahedron, angles 85 to 95°]", "Ca2": "6 P (2 at 2.95, 2 at 2.97 and 2 at 3.03 Å) [CaP₆ octahedron, angles 85 to 93°]", "Ce": "6 P (2 at 2.88 and 4 at 2.89 Å) [CeP₆ octahedron, angles 84 to 94°]", "Pa": "6 P (2 at 2.77 and 4 at 2.78 Å) [PaP₆ octahedron]", "P1": "1 Pa at 2.77 Å, 2 Ce at 2.88 Å and 3 Ca (2 at 2.97 and 1 at 3.06 Å)", "P2": "1 Pa at 2.78 Å, 2 Ce at 2.89 Å and 3 Ca (2 at 2.95 and 1 at 3.03 Å)"}, "lowest_mixture_of_other_formulas": [{"formula": "Ca2PaP3", "space_group": "C2/m", "share_of_atoms": 0.5, "formation_energy_eV_per_atom": -1.483, "structure_is_from": "Alexandria"}, {"formula": "CaCe5P6", "space_group": "C2/m", "share_of_atoms": 0.4, "formation_energy_eV_per_atom": -1.693, "structure_is_from": "Alexandria"}, {"formula": "CaP", "space_group": "P-62m", "share_of_atoms": 0.1, "formation_energy_eV_per_atom": -1.283, "structure_is_from": "the Materials Project"}], "energy_above_that_mixture_meV_per_atom": 2}, "notes_on_the_results": {"notes": ["Through its 6 P, each Ca shares edges with 6 Ca, 4 Ce and 2 Pa, and corners with 4 Ce and 2 Pa. Through its 6 P, Ce shares edges with 6 Ca, 3 Ce and 3 Pa, and corners with 6 Ca. Through its 6 P, Pa shares edges with 6 Ca and 6 Ce, and corners with 6 Ca.", "The formation energy is relative to fcc Ca, fcc Ce, tetragonal Pa and black P (measured enthalpies usually start from red P or else from white P, which lies higher).", "The magnetic order is undecided, since the lowest states are too close to rank with confidence.", "Any gap is under 0.05 eV. Its Fermi level lies less than 0.1 eV above a gap of about 0.6 eV, with 1 electron between them for every 12 atoms. DFT can miss strong correlation in the 5f bands of protactinium, so the real states at the Fermi level may be quite different."]}, "run_times": {"relaxation_and_ground_state": ["The learned potential PET-MAD, first guess at the structure, which DFT may not use (12 atoms): 12 s on 4 vCPUs (AMD EPYC).", "r²SCAN single point, 2 runs (12 atoms): 24 s (5×5×5 k-mesh, light settings) and 32 s (36 k-points, spin-polarised) on 4 vCPUs (Intel Xeon).", "r²SCAN single point, 19 runs (spin-polarised): from 8 s (12 atoms, 120 k-points, light settings) to 89 s (24 atoms, 144 k-points) on 16 vCPUs, summing to 11 min.", "r²SCAN relaxation (12 atoms, 135 k-points, spin-polarised, 5 steps): 44 s on 16 vCPUs (Intel Xeon).", "r²SCAN single point with band energies, 3 runs (12 atoms, 288 k-points, spin-polarised): from 42 s (bands at 17 k-points) to 1.8 min (bands at 260 k-points) on 16 vCPUs (Intel Xeon), summing to 3.5 min.", "r²SCAN single point with density of states (12 atoms, 4×4×4 k-mesh, 8×8×8 k-mesh for the density of states, spin-polarised): 15 s on 16 vCPUs (AMD EPYC).", "r²SCAN+SOC single point with density of states (12 atoms, 4×4×4 k-mesh, 8×8×8 k-mesh for the density of states): 90 s on 16 vCPUs (Intel Xeon).", "Together these used 4.7 vCPU-hours."]}}